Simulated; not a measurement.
{"series": "Binding of Cl⁻, to give Zn(II) with n × chloride, at a net charge of +2 − n", "what_changes": "the number of ligands, n", "about": "These values are gathered from the members' own records, and the series may have further members that aren't given here. A pair of members is compared in the methods that have both. The methods disagree on it if two put it in opposite orders, each by more than any stated margin, and it's otherwise too close to tell if one is within that margin. Signs are counted likewise. A percentage is null where the mean size is within the margin. Agreement between methods doesn't show that they're right.", "quantities": [{"quantity": "log₁₀ K of binding, with 12 outer waters", "methods_and_checks": ["Single points in def2-TZVPD and SMD water, with any CCSD(T) in a local approximation (DLPNO) and near its basis limit, on B3LYP-D4's structures and vibrations of the lowest forms that a learned potential proposed, at 25 °C. Any CCSD(T) has ωB97M-V's outer waters. All methods share their arrangements, which scatter by about 6 kJ/mol a solute, so small differences between members may be chance. Against 553 binding constants that were measured, or follow from measured constants, ωB97M-V's values with 12 outer waters were 2.5 powers of ten off on average (50% of their mean size), with a mean error of +1.8. The other methods' average misses were: PBE0-D3(BJ) 3.3, r²SCAN-D4 2.9, CCSD(T) 2.5 (on 131). Between like-charged cases that differ only in the ion or the ligand, the 2741 changes were off by 67% of their measured mean size, and 92% of the 1754 of a power of ten or more had the right sign. Within one oxidation state, the 2708 changes were off by 67% of their measured mean size, and 92% of the 1736 of a power of ten or more had the right sign. The check of ωB97M-V, whose marks were 2 powers of ten, 50% and 85%, was missed."], "members": [{"member": "n = 1", "note": "[Zn(H₂O)₆]²⁺ + Cl⁻ ⇌ [ZnCl(H₂O)₅]⁺ + H₂O.", "ωB97M-V": 0.3, "PBE0-D3(BJ)": 1.0, "r²SCAN-D4": 0.5, "CCSD(T)": 1.2}, {"member": "n = 2", "note": "[ZnCl(H₂O)₅]⁺ + Cl⁻ ⇌ [ZnCl₂(H₂O)₂] + 3 H₂O.", "ωB97M-V": 1.0, "PBE0-D3(BJ)": 4.1, "r²SCAN-D4": 1.0, "CCSD(T)": 4.5}, {"member": "n = 3", "note": "[ZnCl₂(H₂O)₂] + Cl⁻ ⇌ [ZnCl₃(H₂O)]⁻ + H₂O.", "ωB97M-V": -1.7, "PBE0-D3(BJ)": -2.0, "r²SCAN-D4": -2.5, "CCSD(T)": -1.1}, {"member": "n = 4", "note": "[ZnCl₃(H₂O)]⁻ + Cl⁻ ⇌ [ZnCl₄]²⁻ + H₂O.", "ωB97M-V": -1.6, "PBE0-D3(BJ)": -1.6, "r²SCAN-D4": -2.3, "CCSD(T)": -1.3}], "agreement": {"margin": 0.5, "all methods": {"on_each_member's_sign": {"agree": 3, "disagree": 0, "too_close_to_tell": 1}, "on_each_pair's_order": {"agree": 4, "disagree": 0, "too_close_to_tell": 2}}, "PBE0-D3(BJ) against ωB97M-V": {"on_each_member's_sign": {"agree": 3, "disagree": 0, "too_close_to_tell": 1}, "on_each_pair's_order": {"agree": 5, "disagree": 0, "too_close_to_tell": 1}, "mean_difference": 0.875, "mean_absolute_difference_as_percent_of_the_mean_size": 89.1, "mean_absolute_difference_in_changes_between_members_as_percent_of_their_mean_size": 109.0}, "r²SCAN-D4 against ωB97M-V": {"on_each_member's_sign": {"agree": 3, "disagree": 0, "too_close_to_tell": 1}, "on_each_pair's_order": {"agree": 4, "disagree": 0, "too_close_to_tell": 2}, "mean_difference": -0.325, "mean_absolute_difference_as_percent_of_the_mean_size": 37.0, "mean_absolute_difference_in_changes_between_members_as_percent_of_their_mean_size": 37.0}, "CCSD(T) against ωB97M-V": {"on_each_member's_sign": {"agree": 3, "disagree": 0, "too_close_to_tell": 1}, "on_each_pair's_order": {"agree": 5, "disagree": 0, "too_close_to_tell": 1}, "mean_difference": 1.32, "mean_absolute_difference_as_percent_of_the_mean_size": 115.2, "mean_absolute_difference_in_changes_between_members_as_percent_of_their_mean_size": 99.0}}}, {"quantity": "log₁₀ K of binding, with no outer waters", "methods_and_checks": ["Single points in def2-TZVPD and SMD water, with any CCSD(T) in a local approximation (DLPNO) and near its basis limit, on B3LYP-D4's structures and vibrations of the lowest forms that a learned potential proposed, at 25 °C. Each species' form was chosen by ωB97M-V, allowing for outer waters, and so needn't be its lowest without them, or in another method. Against 553 binding constants that were measured, or follow from measured constants, ωB97M-V's values with no outer waters were 9.3 powers of ten off on average (185% of their mean size), with a mean error of +9.3. The other methods' average misses were: PBE0-D3(BJ) 10.0, r²SCAN-D4 10.1, LC-ωPBE-D3(BJ) 10.4, CCSD(T) 9.1 (on 188). Between like-charged cases that differ only in the ion or the ligand, the 2741 changes were off by 121% of their measured mean size, and 93% of the 1754 of a power of ten or more had the right sign. Within one oxidation state, the 2708 changes were off by 120% of their measured mean size, and 93% of the 1736 of a power of ten or more had the right sign. The check of ωB97M-V, whose marks were 2 powers of ten, 50% and 85%, was missed."], "members": [{"member": "n = 1", "note": "[Zn(H₂O)₆]²⁺ + Cl⁻ ⇌ [ZnCl(H₂O)₅]⁺ + H₂O.", "ωB97M-V": 8.2, "PBE0-D3(BJ)": 8.6, "r²SCAN-D4": 8.6, "LC-ωPBE-D3(BJ)": 8.7, "CCSD(T)": 9.1}, {"member": "n = 2", "note": "[ZnCl(H₂O)₅]⁺ + Cl⁻ ⇌ [ZnCl₂(H₂O)₂] + 3 H₂O.", "ωB97M-V": 10.2, "PBE0-D3(BJ)": 12.1, "r²SCAN-D4": 10.0, "LC-ωPBE-D3(BJ)": 13.0, "CCSD(T)": 13.7}, {"member": "n = 3", "note": "[ZnCl₂(H₂O)₂] + Cl⁻ ⇌ [ZnCl₃(H₂O)]⁻ + H₂O.", "ωB97M-V": 8.4, "PBE0-D3(BJ)": 8.9, "r²SCAN-D4": 8.8, "LC-ωPBE-D3(BJ)": 8.9, "CCSD(T)": 9.0}, {"member": "n = 4", "note": "[ZnCl₃(H₂O)]⁻ + Cl⁻ ⇌ [ZnCl₄]²⁻ + H₂O.", "ωB97M-V": 5.1, "PBE0-D3(BJ)": 5.4, "r²SCAN-D4": 5.2, "LC-ωPBE-D3(BJ)": 5.4, "CCSD(T)": 5.4}], "agreement": {"margin": 0.5, "all methods": {"on_each_member's_sign": {"agree": 4, "disagree": 0}, "on_each_pair's_order": {"agree": 5, "disagree": 0, "too_close_to_tell": 1}}, "PBE0-D3(BJ) against ωB97M-V": {"on_each_member's_sign": {"agree": 4, "disagree": 0}, "on_each_pair's_order": {"agree": 5, "disagree": 0, "too_close_to_tell": 1}, "mean_difference": 0.775, "mean_absolute_difference_as_percent_of_the_mean_size": 9.7, "mean_absolute_difference_in_changes_between_members_as_percent_of_their_mean_size": 31.6}, "r²SCAN-D4 against ωB97M-V": {"on_each_member's_sign": {"agree": 4, "disagree": 0}, "on_each_pair's_order": {"agree": 5, "disagree": 0, "too_close_to_tell": 1}, "mean_difference": 0.175, "mean_absolute_difference_as_percent_of_the_mean_size": 3.4, "mean_absolute_difference_in_changes_between_members_as_percent_of_their_mean_size": 13.5}, "LC-ωPBE-D3(BJ) against ωB97M-V": {"on_each_member's_sign": {"agree": 4, "disagree": 0}, "on_each_pair's_order": {"agree": 5, "disagree": 0, "too_close_to_tell": 1}, "mean_difference": 1.03, "mean_absolute_difference_as_percent_of_the_mean_size": 12.9, "mean_absolute_difference_in_changes_between_members_as_percent_of_their_mean_size": 48.4}, "CCSD(T) against ωB97M-V": {"on_each_member's_sign": {"agree": 4, "disagree": 0}, "on_each_pair's_order": {"agree": 5, "disagree": 0, "too_close_to_tell": 1}, "mean_difference": 1.33, "mean_absolute_difference_as_percent_of_the_mean_size": 16.6, "mean_absolute_difference_in_changes_between_members_as_percent_of_their_mean_size": 63.9}}}, {"quantity": "the product's shortest bond from the centre to that ligand, in Å", "methods_and_checks": ["B3LYP-D4 in C-PCM water, with no outer waters. Each species' form was chosen by ωB97M-V, allowing for outer waters, and so needn't be its lowest without them, or in another method."], "members": [{"member": "n = 1", "note": "In [ZnCl(H₂O)₅]⁺.", "B3LYP-D4": 2.331}, {"member": "n = 2", "note": "In [ZnCl₂(H₂O)₂].", "B3LYP-D4": 2.24}, {"member": "n = 3", "note": "In [ZnCl₃(H₂O)]⁻.", "B3LYP-D4": 2.28}, {"member": "n = 4", "note": "In [ZnCl₄]²⁻.", "B3LYP-D4": 2.327}]}]}